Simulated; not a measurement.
{"formula": "Na2Sc2HfSe6", "space_group": "C2/m", "property": "Bader charges", "method": {"name": "r²SCAN+rVV10, with Bader's analysis of the density", "program": "our DFT code", "known_error": "In our tests on over 100 crystals, our DFT code's and VASP's mean charges of an element differed by 0.01 e in the median, and by about 0.3 e at most, in perchlorates, where our DFT code's match a calculation with all the electrons."}, "notes": ["A Bader charge is not an oxidation state: in a salt it's usually smaller, and in an alloy it also counts how the atoms share the space.", "Our own script averages the atoms' charges, and gives any maximum of the density on a bond between two like atoms of a non-metal or metalloid to those atoms.", "The values leave out spin–orbit coupling.", "The remaining notes are on the crystal's structure and ground state.", "The gap in r²SCAN+rVV10 is typically 20 to 30% too narrow, by our tests.", "With spin–orbit coupling a gap in r²SCAN+rVV10 is usually too narrow, so it needn't be nearer the real one than the gap without."], "structure": {"cell": {"a": 6.681, "b": 11.554, "c": 7.266, "beta": 108}, "sites": [["Na", "4g", 0, 0.1678, 0], ["Sc", "4h", 0, 0.3329, 0.5], ["Hf", "2c", 0, 0, 0.5], ["Se", "4i", 0.2563, 0, 0.2801], ["Se", "8j", 0.2395, 0.164, 0.7208]], "relaxed_in": "r²SCAN+rVV10", "starting_structure": "a calculated one from the Alexandria database"}, "values": {"mean_charges_e": {"Na": 0.86, "Sc": 1.81, "Hf": 2.13, "Se": -1.24}, "mean_basin_volumes_Å3": {"Na": 9.4, "Sc": 10.6, "Hf": 13.1, "Se": 35.5}}, "ground_state": {"method": "r²SCAN+rVV10", "program": "our DFT code", "energy_above_hull_meV_per_atom": 5, "magnetic_order": "none"}, "run_times": {"this_property": ["Our DFT code, r²SCAN+rVV10 single point with Bader charges (11 atoms, 180 k-points): 14 s on 16 vCPUs (Intel Xeon)."]}}